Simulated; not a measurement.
{"material": "amorphous La₂Hf₂O₇", "defect": "interstitial O", "method": "These results are calculated by density functional theory, in the hybrid HSE06 unless a key names another functional. The film is modelled by 6 periodic cells, with no surface, which were chosen from 8 for a low energy and a wide gap. First the learned potential PET-MAD-S 1.6 quenched them from the melt at about 80 K/ps, with springs to keep hot anions from pairing. r²SCAN then aged each by keeping whichever of over 100 local disturbances lowered it, and r²SCAN+rVV10 relaxed it to zero stress. Plain r²SCAN then relaxed its atoms once more. Each site is a random hollow of a cell. The film only relaxes about the defect, and isn't melted or annealed with it. The search can move the defect by a bond or more, and to another place at each charge. Our plane-wave PAW DFT code relaxed each charge at fixed volume and spin, first in r²SCAN (500 eV) from distorted starts and from the neighbouring charges' structures, and then in HSE06 (450 eV) from the best of those, at Γ. Spin–orbit coupling and zero-point motion are left out. Charged cells have Kumagai and Oba's correction, and vertical levels that of Gake et al., both in our own code, with the film's dielectric constants from perturbation theory in r²SCAN, at Γ in one to three of its cells.", "known_error": "In our tests, mostly on vacancies, H and main-group guests in oxides and nitrides, a site's thermodynamic level in HSE06 moved by 0.05 eV in VASP at the same structures (root mean square), by 0.2 in a cell four times as large, and by 0.2 with 60% more starts, which moved a mean of six sites by 0.1. Most hardly moved, and a few by 1 eV or more. Those starts moved HSE06's vertical levels by 0.4 eV, and formation energies in both HSE06 and r²SCAN by 0.2, apart from two sites in Si₃N₄. Where we compared them, HSE06's gaps of such cells lay from about 1.5 eV under measured ones (SiO₂ and AlN) to about 1 over (Nb₂O₅), so whether a level near an edge is in a real film's gap isn't settled.", "check_against_measurements": "In HSE06, eleven vertical levels in amorphous oxides were 0.9 eV from measured absorption, photoemission and detrapping energies (root mean square), which misses our bar of 0.6, though an absorption also has the attraction that these leave out. The error in a change was 1.2 eV, against 2.1 for predicting none. HSE06's thermodynamic levels in two silicate glasses failed against redox potentials in melts: under 80% of pairs were in order, and changes were worse than predicting none. A melt compensates each charge and these cells don't, and the errors follow the defect's charge, by about 1 eV for each unit.", "definitions": "A level is the Fermi level at which two relaxed charges are equal in energy, whatever barrier lies between them. A vertical level keeps the atoms of its first charge, and has no attraction between electron and hole. Each method's edges are its own highest filled and lowest empty levels of the same cell with nothing added. They can be tail states, and they and the film's own traps can lie on the miscoordinated atoms that a fast quench leaves. U is the level at which a charge gains an electron less that at which it loses one. It is given only at sites where every carrier is on or beside the defect, so its mean needn't be the difference of the mean levels. A carrier counts as spread if under about half of it lies in a sphere of 15 atoms' volume. So small a cell can't hold a shallow, hydrogen-like state. A state with no unpaired electron is spin-restricted. Each method has its own state of each charge, which is the lowest that it found, except that one with a spread carrier has to be 0.7 eV lower to count, and one with a carrier trapped elsewhere 0.5 eV. Charges that weren't tried can be lower, as the film itself can trap further carriers. A bond is any contact within 0.45 Å of the covalent radii's sum that no third atom bridges at over 80°. Formation energies have the Fermi level at the method's own valence edge, and exchange atoms with O₂ molecules. They leave out what the glass itself gained, where undoing the defect shows a gain. An atom's spin or share is that in its Voronoi cell.", "charges_tried": ["+1", "0", "−1", "−2"], "site": "4 of 6", "place_angstrom": [5.96, 4.29, 5.57], "the_host_cells_atoms_by_number_of_bonds_in_r2scan": {"Hf": {"5": 1, "6": 17, "7": 2}, "La": {"6": 4, "7": 8, "8": 8}, "O": {"3": 20, "4": 45, "5": 5}}, "structure_before_relaxing_made_from_the_r2scan_host": {"lattice_angstrom": [[12.115, -0.033, -0.214], [-0.045, 11.335, 0.431], [-0.214, 0.438, 11.78]], "positions_angstrom": {"Hf1": [11.78, 10.47, 8.44], "Hf2": [11.48, 3.93, 7.73], "Hf3": [9.58, 3.86, 5.01], "Hf4": [0.79, 9.04, 11.22], "Hf5": [2.85, 4.09, 6.02], "Hf6": [7.45, 6.61, 6.14], "Hf7": [3.9, 0.92, 6.34], "Hf8": [0.33, 4.53, 2.94], "Hf9": [9.49, 1.21, 7.01], "Hf10": [3.72, 2.42, 3.08], "Hf11": [0.78, 6.91, 5.06], "Hf12": [2.95, 10.09, 8.84], "Hf13": [5.0, 4.72, 8.55], "Hf14": [10.8, 7.06, 7.2], "Hf15": [3.25, 10.85, 0.73], "Hf16": [1.59, 2.28, 0.96], "Hf17": [5.7, 8.06, 9.37], "Hf18": [6.61, 2.56, 7.28], "Hf19": [8.45, 10.87, 1.61], "Hf20": [7.06, 6.31, 0.39], "La21": [6.86, 10.0, 6.96], "La22": [9.32, 9.34, 10.6], "La23": [10.02, 10.01, 4.84], "La24": [6.19, 8.54, 3.3], "La25": [4.07, 7.78, 6.28], "La26": [6.25, 0.02, 9.93], "La27": [6.33, 4.81, 3.33], "La28": [10.46, 1.84, 10.33], "La29": [0.29, 1.5, 4.88], "La30": [9.88, 6.97, 2.95], "La31": [3.67, 7.39, 0.85], "La32": [7.24, 1.2, 3.9], "La33": [8.31, 4.99, 9.38], "La34": [9.49, 2.85, 1.51], "La35": [5.47, 3.1, 11.91], "La36": [1.91, 6.31, 9.0], "La37": [11.8, 10.57, 1.74], "La38": [2.81, 10.19, 4.06], "La39": [11.21, 5.88, 11.34], "La40": [2.29, 2.3, 9.07], "O41": [7.58, 1.0, 8.11], "O42": [5.24, 6.16, 1.79], "O43": [2.29, 2.12, 6.02], "O44": [8.21, 2.67, 5.99], "O45": [6.75, 4.71, 7.19], "O46": [4.05, 3.92, 4.35], "O47": [6.97, 4.8, 12.55], "O48": [9.63, 3.07, 8.34], "O49": [9.87, 9.27, 2.55], "O50": [8.52, 11.35, 6.06], "O51": [7.59, 1.73, 12.24], "O52": [6.16, 7.61, 7.41], "O53": [1.59, 9.38, 1.24], "O54": [10.88, 2.55, 6.19], "O55": [3.54, 2.99, 1.12], "O56": [4.48, 3.05, 7.15], "O57": [9.78, 11.3, 12.07], "O58": [3.11, 10.34, 6.75], "O59": [7.2, 10.55, 3.19], "O60": [10.81, 5.15, 6.13], "O61": [11.02, 7.76, 5.17], "O62": [11.36, 5.74, 8.77], "O63": [7.73, 6.93, 2.14], "O64": [3.67, 7.91, 8.76], "O65": [8.89, 6.51, 7.61], "O66": [11.16, 8.19, 11.64], "O67": [5.08, 9.94, 8.79], "O68": [8.05, 8.41, 5.41], "O69": [10.08, 0.16, 8.59], "O70": [0.92, 4.24, 1.02], "O71": [11.79, 10.57, 10.49], "O72": [5.17, 9.45, 5.15], "O73": [1.14, 8.99, 9.14], "O74": [6.03, 5.98, 9.76], "O75": [3.68, 5.57, 7.15], "O76": [4.15, 9.44, 2.09], "O77": [1.37, 4.11, 7.54], "O78": [9.55, 0.65, 2.72], "O79": [3.93, 0.82, 4.26], "O80": [6.22, 3.16, 9.29], "O81": [11.11, 11.31, 6.64], "O82": [1.38, 11.53, 8.6], "O83": [5.44, 8.06, 11.37], "O84": [8.5, 6.93, 11.04], "O85": [0.31, 10.76, 4.24], "O86": [9.7, 4.05, 11.02], "O87": [10.61, 5.0, 1.75], "O88": [2.54, 0.59, 1.94], "O89": [2.93, 9.93, 10.95], "O90": [0.16, 6.55, 3.17], "O91": [1.44, 4.99, 4.81], "O92": [0.82, 7.02, 7.06], "O93": [1.57, 7.12, 11.24], "O94": [8.52, 5.58, 4.7], "O95": [7.6, 9.7, 0.21], "O96": [7.38, 9.25, 9.27], "O97": [3.92, 0.7, 8.39], "O98": [11.09, 3.34, 3.69], "O99": [11.78, 1.6, 0.8], "O100": [5.69, 2.5, 2.6], "O101": [1.88, 1.43, 11.23], "O102": [4.89, 11.77, 0.14], "O103": [10.6, 8.78, 8.16], "O104": [5.83, 6.6, 4.84], "O105": [2.37, 7.94, 4.63], "O106": [1.59, 2.78, 3.08], "O107": [3.48, 4.38, 9.75], "O108": [12.21, 2.99, 9.39], "O109": [5.9, 1.05, 6.05], "O110": [8.31, 3.3, 3.45], "O111": [5.96, 4.29, 5.57]}}, "gap_in_hse06_ev": 5.4, "gap_in_r2scan_ev": 4.3, "levels": [{"charges": "+1/0", "above_valence_edge_in_hse06_ev": 0.95, "below_conduction_edge_in_hse06_ev": 4.45, "above_valence_edge_in_r2scan_ev": 0.2}, {"charges": "0/−1", "above_valence_edge_in_hse06_ev": 2.09, "below_conduction_edge_in_hse06_ev": 3.32, "above_valence_edge_in_r2scan_ev": 1.2}, {"charges": "−1/−2", "above_valence_edge_in_hse06_ev": 1.62, "below_conduction_edge_in_hse06_ev": 3.78, "above_valence_edge_in_r2scan_ev": 0.95}, {"charges": "0/−2", "above_valence_edge_in_hse06_ev": 1.85, "below_conduction_edge_in_hse06_ev": 3.55, "above_valence_edge_in_r2scan_ev": 1.07}], "vertical_levels": [{"from_charge": "+1", "to_charge": "0", "above_valence_edge_in_hse06_ev": 2.6, "below_conduction_edge_in_hse06_ev": 2.8}, {"from_charge": "−1", "to_charge": "0", "above_valence_edge_in_hse06_ev": -0.13, "below_conduction_edge_in_hse06_ev": 5.53, "notes_on_hse06": ["Here it lies within the valence band."]}, {"from_charge": "−1", "to_charge": "−2", "above_valence_edge_in_hse06_ev": 3.17, "below_conduction_edge_in_hse06_ev": 2.23}, {"from_charge": "−2", "to_charge": "−1", "above_valence_edge_in_hse06_ev": 0.3, "below_conduction_edge_in_hse06_ev": 5.1}], "u_by_charge_in_hse06_ev": {"0": 1.14, "−1": -0.47}, "gained_by_the_glass_itself_in_hse06_ev": 0.59, "gained_by_the_glass_itself_in_r2scan_ev": 0.56, "states_in_hse06": [{"charge": "+1", "unpaired_electrons": 1, "carriers": "on or beside the defect", "lowest_of_the_charges_tried_at_fermi_levels": "below 0.95 eV", "formation_energy_in_hse06_ev": -0.27, "formation_energy_in_r2scan_ev": 0.27, "correction_included_in_hse06_ev": 0.08, "bonds_of_the_added_O": "O at 1.47, Hf at 2.17, Hf at 2.27, La at 2.66 Å", "O_atoms_that_moved_over_1.2_angstrom_and_may_have_moved_the_defect": 8, "new_bonds_between_anions": ["O56–O111 at 1.47 Å"], "atoms_with_most_spin": [{"atom": "O46", "spin": 0.86, "from_the_added_atom_angstrom": 2.8, "bonds": "Hf at 2.14, La at 2.33 Å"}, {"atom": "O70", "spin": 0.11, "from_the_added_atom_angstrom": 4.2, "bonds": "Hf at 2.06, Hf at 2.16, La at 2.44, La at 2.67 Å"}], "unpaired_electrons_tried_in_either_method": [1, 3], "starts": {"HSE06": 1, "r²SCAN": 34}, "largest_force_ev_per_angstrom": 0.014, "relaxed_positions_of_atoms_that_moved_over_0.15_angstrom": {"Hf1": [11.65, 10.24, 8.4], "Hf2": [11.56, 3.75, 7.6], "Hf4": [1.02, 9.11, 11.23], "Hf6": [7.45, 6.67, 6.28], "Hf7": [3.84, 0.89, 6.19], "Hf8": [0.44, 4.76, 2.94], "Hf11": [0.62, 7.03, 5.22], "Hf12": [3.19, 9.89, 8.78], "Hf13": [5.12, 4.81, 8.6], "Hf14": [10.65, 6.87, 7.33], "Hf15": [3.22, 11.1, 0.45], "Hf16": [1.46, 2.32, 1.04], "Hf17": [5.76, 8.12, 9.56], "Hf20": [7.19, 5.95, 0.2], "La21": [6.84, 10.1, 7.21], "La23": [9.92, 9.92, 4.93], "La24": [6.03, 8.69, 2.23], "La25": [4.23, 7.72, 5.95], "La26": [6.52, 0.23, 10.19], "La28": [10.95, 1.6, 10.28], "La29": [0.21, 1.49, 4.65], "La30": [9.72, 6.89, 2.95], "La31": [3.41, 5.35, 0.41], "La33": [8.5, 4.62, 9.53], "La34": [9.66, 2.88, 1.41], "La35": [5.63, 3.11, 12.02], "La36": [1.96, 6.37, 8.81], "La37": [11.73, 10.34, 1.75], "La38": [2.82, 9.97, 3.56], "La39": [11.22, 6.06, 11.29], "La40": [2.51, 2.4, 9.11], "O42": [5.56, 4.97, 1.16], "O43": [2.22, 2.19, 5.79], "O46": [2.24, 5.77, 2.38], "O47": [7.58, 4.45, 11.83], "O48": [9.77, 2.88, 8.4], "O51": [7.43, 1.55, 12.21], "O53": [1.7, 9.6, 1.22], "O54": [10.82, 2.47, 6.05], "O56": [4.59, 3.33, 4.9], "O58": [4.07, 10.15, 6.83], "O61": [10.83, 7.76, 5.41], "O62": [11.34, 5.46, 8.79], "O63": [7.55, 6.58, 2.07], "O64": [3.81, 7.89, 8.85], "O65": [8.8, 6.28, 7.77], "O66": [11.35, 8.42, 11.79], "O67": [5.12, 10.14, 9.36], "O68": [8.11, 8.5, 5.83], "O69": [10.0, -0.04, 8.6], "O70": [1.0, 4.32, 0.9], "O71": [11.98, 10.61, 10.37], "O72": [4.62, 8.75, 4.0], "O73": [1.26, 9.15, 8.93], "O74": [6.21, 6.03, 9.79], "O76": [4.42, 10.16, 1.64], "O77": [1.5, 4.19, 7.63], "O79": [3.62, 0.61, 4.22], "O82": [2.7, 11.79, 8.3], "O83": [5.59, 7.85, 11.56], "O84": [8.78, 6.89, 11.1], "O85": [0.14, 10.74, 4.14], "O86": [10.2, 3.83, 10.99], "O87": [10.71, 5.08, 1.66], "O88": [2.64, 0.79, 1.82], "O89": [2.8, 10.16, 10.78], "O90": [-0.12, 6.67, 3.41], "O91": [1.41, 5.14, 4.94], "O92": [0.59, 6.99, 7.2], "O93": [1.49, 7.11, 11.01], "O95": [7.55, 9.62, 0.44], "O97": [4.38, 2.81, 7.45], "O99": [11.76, 1.48, 0.99], "O100": [5.61, 2.32, 2.6], "O101": [1.55, 1.69, 11.14], "O102": [4.6, 12.19, -0.53], "O103": [10.61, 8.58, 8.48], "O104": [5.92, 6.44, 4.97], "O105": [2.08, 8.24, 5.02], "O107": [3.55, 4.65, 9.93], "O108": [12.34, 2.13, 8.52], "O111": [3.86, 4.23, 4.0]}}, {"charge": "0", "unpaired_electrons": 0, "carriers": "on or beside the defect", "lowest_of_the_charges_tried_at_fermi_levels": "above 0.95 eV and below 1.85 eV", "formation_energy_in_hse06_ev": 0.68, "formation_energy_in_r2scan_ev": 0.47, "bonds_of_the_added_O": "O at 1.47, Hf at 2.17, Hf at 2.27, La at 2.65 Å", "O_atoms_that_moved_over_1.2_angstrom_and_may_have_moved_the_defect": 8, "new_bonds_between_anions": ["O56–O111 at 1.47 Å"], "other_minima": [{"uncorrected_energy_over_this_in_hse06_ev": 0.3, "unpaired_electrons": 0}], "unpaired_electrons_tried_in_either_method": [0, 2], "starts": {"HSE06": 2, "r²SCAN": 39}, "largest_force_ev_per_angstrom": 0.025, "relaxed_positions_of_atoms_that_moved_over_0.15_angstrom": {"Hf1": [11.64, 10.24, 8.41], "Hf2": [11.56, 3.73, 7.61], "Hf4": [1.0, 9.11, 11.23], "Hf6": [7.46, 6.67, 6.28], "Hf7": [3.84, 0.89, 6.19], "Hf8": [0.61, 4.87, 2.88], "Hf10": [3.66, 2.27, 3.06], "Hf11": [0.64, 7.02, 5.27], "Hf12": [3.19, 9.89, 8.78], "Hf13": [5.12, 4.79, 8.61], "Hf14": [10.67, 6.86, 7.37], "Hf15": [3.21, 11.08, 0.47], "Hf16": [1.45, 2.29, 1.04], "Hf17": [5.75, 8.12, 9.56], "Hf20": [7.16, 5.94, 0.21], "La21": [6.83, 10.1, 7.2], "La23": [9.92, 9.91, 4.94], "La24": [6.04, 8.68, 2.26], "La25": [4.23, 7.7, 5.97], "La26": [6.51, 0.24, 10.2], "La28": [10.93, 1.6, 10.29], "La29": [0.19, 1.53, 4.61], "La30": [9.74, 6.88, 2.93], "La31": [3.26, 5.4, 0.63], "La33": [8.48, 4.61, 9.55], "La34": [9.71, 2.93, 1.45], "La35": [5.58, 3.16, 12.02], "La36": [1.99, 6.32, 8.86], "La37": [11.72, 10.32, 1.75], "La38": [2.81, 9.94, 3.57], "La39": [11.21, 6.06, 11.27], "La40": [2.51, 2.39, 9.14], "O42": [5.54, 4.99, 1.18], "O43": [2.22, 2.18, 5.77], "O46": [2.25, 5.87, 2.45], "O47": [7.56, 4.45, 11.84], "O48": [9.76, 2.87, 8.4], "O51": [7.39, 1.54, 12.19], "O53": [1.69, 9.59, 1.22], "O54": [10.83, 2.47, 6.05], "O56": [4.59, 3.3, 4.92], "O58": [4.09, 10.15, 6.85], "O61": [10.86, 7.79, 5.49], "O62": [11.33, 5.43, 8.82], "O63": [7.54, 6.58, 2.08], "O64": [3.8, 7.88, 8.84], "O65": [8.8, 6.29, 7.79], "O66": [11.33, 8.43, 11.81], "O67": [5.11, 10.13, 9.38], "O68": [8.11, 8.5, 5.83], "O69": [9.98, -0.04, 8.61], "O70": [0.95, 4.23, 0.79], "O71": [11.97, 10.62, 10.38], "O72": [4.63, 8.77, 4.04], "O73": [1.25, 9.17, 8.93], "O74": [6.19, 6.03, 9.8], "O76": [4.41, 10.12, 1.65], "O77": [1.51, 4.15, 7.65], "O79": [3.63, 0.58, 4.22], "O82": [2.69, 11.79, 8.29], "O83": [5.62, 7.89, 11.56], "O84": [8.76, 6.89, 11.11], "O85": [0.12, 10.75, 4.14], "O86": [10.16, 3.81, 11.0], "O87": [10.77, 5.14, 1.63], "O88": [2.64, 0.76, 1.84], "O89": [2.79, 10.16, 10.78], "O90": [-0.13, 6.7, 3.47], "O91": [1.4, 5.12, 4.99], "O92": [0.61, 6.94, 7.26], "O93": [1.44, 7.12, 11.01], "O95": [7.54, 9.63, 0.45], "O97": [4.38, 2.78, 7.45], "O98": [11.08, 3.5, 3.62], "O99": [11.75, 1.45, 1.01], "O100": [5.61, 2.31, 2.6], "O101": [1.55, 1.65, 11.15], "O102": [4.59, 12.18, -0.51], "O103": [10.62, 8.57, 8.53], "O104": [5.93, 6.44, 4.97], "O105": [2.08, 8.27, 5.1], "O107": [3.55, 4.58, 9.89], "O108": [12.33, 2.11, 8.54], "O111": [3.86, 4.21, 4.02]}}, {"charge": "−1", "unpaired_electrons": 1, "carriers": "on or beside the defect", "formation_energy_in_hse06_ev": 2.77, "formation_energy_in_r2scan_ev": 1.67, "correction_included_in_hse06_ev": 0.07, "bonds_of_the_added_O": "Hf at 2.02, Hf at 2.05, La at 2.68 Å", "O_atoms_that_moved_over_1.2_angstrom_and_may_have_moved_the_defect": 8, "atoms_with_most_spin": [{"atom": "O56", "spin": 0.79, "from_the_added_atom_angstrom": 2.4, "bonds": "Hf at 2.12, La at 2.37, La at 2.51 Å"}, {"atom": "O111", "spin": 0.11}], "unpaired_electrons_tried_in_either_method": [1], "starts": {"HSE06": 1, "r²SCAN": 30}, "largest_force_ev_per_angstrom": 0.023, "relaxed_positions_of_atoms_that_moved_over_0.15_angstrom": {"Hf1": [11.6, 10.25, 8.44], "Hf2": [11.56, 3.74, 7.62], "Hf4": [0.96, 9.1, 11.26], "Hf6": [7.45, 6.65, 6.3], "Hf7": [3.78, 0.8, 6.22], "Hf8": [0.59, 4.84, 2.86], "Hf11": [0.63, 6.97, 5.24], "Hf12": [3.13, 9.85, 8.8], "Hf13": [5.09, 4.82, 8.6], "Hf14": [10.68, 6.88, 7.34], "Hf15": [3.17, 11.05, 0.48], "Hf16": [1.42, 2.28, 1.03], "Hf17": [5.73, 8.13, 9.57], "Hf18": [6.49, 2.57, 7.16], "Hf20": [7.12, 5.95, 0.21], "La21": [6.91, 10.07, 7.23], "La22": [9.29, 9.26, 10.76], "La23": [9.94, 9.92, 4.94], "La24": [6.03, 8.7, 2.26], "La25": [4.19, 7.69, 5.97], "La26": [6.49, 0.27, 10.15], "La28": [10.89, 1.61, 10.29], "La29": [0.19, 1.55, 4.63], "La30": [9.71, 6.88, 2.94], "La31": [3.23, 5.4, 0.6], "La33": [8.42, 4.61, 9.5], "La34": [9.67, 2.94, 1.44], "La37": [11.7, 10.34, 1.76], "La38": [2.83, 9.97, 3.61], "La39": [11.16, 6.05, 11.26], "La40": [2.48, 2.41, 9.14], "O42": [5.5, 4.99, 1.15], "O43": [2.16, 2.12, 5.85], "O46": [2.25, 5.83, 2.44], "O47": [7.52, 4.46, 11.81], "O48": [9.77, 2.9, 8.41], "O49": [9.74, 9.23, 2.62], "O51": [7.39, 1.56, 12.11], "O52": [6.11, 7.74, 7.5], "O53": [1.65, 9.56, 1.24], "O54": [10.84, 2.49, 6.05], "O56": [6.16, 3.16, 5.15], "O58": [3.76, 10.07, 6.79], "O61": [10.86, 7.78, 5.45], "O62": [11.37, 5.46, 8.8], "O63": [7.53, 6.61, 2.06], "O64": [3.77, 7.85, 8.88], "O65": [8.82, 6.31, 7.8], "O66": [11.28, 8.42, 11.83], "O67": [5.09, 10.12, 9.3], "O68": [8.13, 8.49, 5.85], "O69": [9.95, -0.04, 8.63], "O70": [0.91, 4.22, 0.79], "O71": [11.94, 10.62, 10.41], "O72": [4.66, 8.81, 4.08], "O73": [1.2, 9.17, 8.97], "O76": [4.36, 10.1, 1.68], "O77": [1.48, 4.16, 7.69], "O78": [9.4, 0.77, 2.74], "O79": [3.69, 0.65, 4.21], "O82": [2.76, 11.8, 8.42], "O83": [5.6, 7.92, 11.57], "O84": [8.72, 6.89, 11.09], "O85": [0.08, 10.76, 4.16], "O86": [10.13, 3.83, 10.98], "O87": [10.73, 5.14, 1.62], "O88": [2.56, 0.72, 1.84], "O89": [2.78, 10.08, 10.83], "O90": [-0.15, 6.67, 3.45], "O91": [1.41, 5.08, 4.98], "O92": [0.63, 7.0, 7.24], "O93": [1.39, 7.1, 11.02], "O95": [7.51, 9.66, 0.43], "O97": [4.32, 2.85, 7.27], "O98": [11.09, 3.5, 3.62], "O99": [11.71, 1.45, 0.99], "O100": [5.6, 2.28, 2.52], "O101": [1.53, 1.64, 11.14], "O102": [4.56, 12.14, -0.5], "O103": [10.58, 8.58, 8.51], "O104": [5.91, 6.45, 5.0], "O105": [2.08, 8.2, 4.98], "O107": [3.53, 4.59, 9.9], "O108": [12.31, 2.1, 8.55], "O109": [5.78, 0.81, 6.19], "O111": [3.98, 3.81, 4.33]}}, {"charge": "−2", "unpaired_electrons": 0, "lowest_of_the_charges_tried_at_fermi_levels": "above 1.85 eV", "formation_energy_in_hse06_ev": 4.39, "formation_energy_in_r2scan_ev": 2.62, "correction_included_in_hse06_ev": 0.24, "bonds_of_the_added_O": "Hf at 2.00, Hf at 2.03, La at 2.64 Å", "O_atoms_that_moved_over_1.2_angstrom_and_may_have_moved_the_defect": 8, "unpaired_electrons_tried_in_either_method": [0], "starts": {"HSE06": 2, "r²SCAN": 18}, "largest_force_ev_per_angstrom": 0.041, "relaxed_positions_of_atoms_that_moved_over_0.15_angstrom": {"Hf1": [11.58, 10.23, 8.47], "Hf2": [11.58, 3.73, 7.64], "Hf4": [0.95, 9.09, 11.28], "Hf6": [7.45, 6.65, 6.31], "Hf7": [3.78, 0.79, 6.24], "Hf8": [0.55, 4.83, 2.88], "Hf11": [0.61, 6.96, 5.26], "Hf12": [3.13, 9.85, 8.82], "Hf14": [10.67, 6.87, 7.38], "Hf15": [3.17, 11.04, 0.5], "Hf16": [1.41, 2.27, 1.04], "Hf17": [5.73, 8.12, 9.58], "Hf18": [6.5, 2.6, 6.99], "Hf20": [7.09, 5.93, 0.25], "La21": [6.95, 10.07, 7.24], "La22": [9.26, 9.25, 10.8], "La24": [6.02, 8.69, 2.28], "La25": [4.19, 7.69, 5.99], "La26": [6.5, 0.32, 10.1], "La27": [6.25, 4.7, 3.59], "La28": [10.89, 1.6, 10.31], "La29": [0.21, 1.54, 4.64], "La30": [9.66, 6.86, 2.95], "La31": [3.21, 5.4, 0.64], "La33": [8.38, 4.57, 9.52], "La34": [9.65, 2.92, 1.45], "La37": [11.68, 10.32, 1.77], "La38": [2.82, 9.97, 3.64], "La39": [11.14, 6.04, 11.27], "La40": [2.49, 2.42, 9.16], "O42": [5.48, 4.97, 1.19], "O43": [2.16, 2.12, 5.87], "O44": [8.4, 2.67, 6.08], "O46": [2.17, 5.87, 2.43], "O47": [7.51, 4.45, 11.82], "O48": [9.81, 2.88, 8.44], "O49": [9.71, 9.2, 2.62], "O51": [7.4, 1.57, 12.09], "O52": [6.11, 7.76, 7.51], "O53": [1.63, 9.56, 1.26], "O55": [3.4, 3.06, 1.09], "O56": [6.1, 2.99, 5.1], "O58": [3.66, 10.06, 6.79], "O61": [10.86, 7.8, 5.51], "O62": [11.38, 5.46, 8.83], "O63": [7.5, 6.61, 2.08], "O64": [3.77, 7.86, 8.88], "O65": [8.81, 6.3, 7.83], "O66": [11.28, 8.41, 11.85], "O67": [5.09, 10.12, 9.3], "O68": [8.14, 8.48, 5.84], "O69": [9.94, -0.06, 8.65], "O70": [0.89, 4.21, 0.79], "O71": [11.94, 10.61, 10.43], "O72": [4.66, 8.82, 4.11], "O73": [1.2, 9.17, 8.99], "O76": [4.32, 10.07, 1.71], "O77": [1.49, 4.16, 7.71], "O78": [9.41, 0.75, 2.72], "O79": [3.67, 0.66, 4.23], "O81": [11.19, 11.18, 6.75], "O82": [2.8, 11.81, 8.46], "O83": [5.57, 7.89, 11.58], "O84": [8.7, 6.89, 11.14], "O85": [0.08, 10.74, 4.17], "O86": [10.11, 3.83, 11.0], "O87": [10.71, 5.12, 1.64], "O88": [2.55, 0.72, 1.85], "O89": [2.78, 10.07, 10.85], "O90": [-0.22, 6.64, 3.49], "O91": [1.35, 5.06, 5.0], "O92": [0.63, 7.0, 7.26], "O93": [1.39, 7.1, 11.03], "O95": [7.48, 9.67, 0.41], "O97": [4.31, 2.88, 7.28], "O99": [11.7, 1.43, 0.97], "O100": [5.57, 2.25, 2.5], "O101": [1.53, 1.63, 11.15], "O102": [4.56, 12.13, -0.48], "O103": [10.57, 8.55, 8.56], "O104": [5.9, 6.45, 5.03], "O105": [2.07, 8.16, 4.97], "O107": [3.52, 4.58, 9.91], "O108": [12.33, 2.1, 8.58], "O109": [5.77, 0.71, 6.23], "O111": [3.82, 3.91, 4.23]}}]}